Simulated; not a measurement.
{"formula": "LaYb4O(BO3)3", "space_group": "Cm", "property": "electric field gradients and quadrupole couplings", "method": {"name": "r²SCAN", "program": "dft", "known_error": "In our tests on 74 crystals, 83 quadrupole couplings of various elements lay typically 10% from the measured ones, and within 25% four times in five, though small ones can be far off."}, "notes": ["The gradients are for atoms at rest. Vzz is the tensor's principal value of largest size. A coupling is the size of eQVzz/h, for the isotope's tabulated quadrupole moment Q (Stone, IAEA, INDC(NDS)-0833, 2021). A site's number counts its element's sites in the structure's order.", "Spin–orbit coupling is left out, which can move the gradients at and beside Yb. In our tests it moved some heavy elements' by next to nothing, and Bi's in Bi₂Se₃ by over half.", "The remaining notes are on the crystal's structure and ground state.", "r²SCAN binds trivalent Yb too weakly, by about 0.6 eV for each Yb atom beyond its usual error, and divalent YbCl₂ by 0.4, in our tests against measurement.", "r²SCAN puts ytterbium's filled 4f states too high, so the real gap may be much wider than r²SCAN's."], "caution": "Some of these results are doubtful; see the notes after them.", "structure": {"cell": {"a": 8.161, "b": 16.042, "c": 3.66, "beta": 101.53}, "sites": [["La", "2a", -0.0027, 0, -0.0072], ["Yb", "4b", 0.1447, 0.3864, 0.3251], ["Yb", "4b", 0.2689, 0.1802, 0.6593], ["B", "2a", 0.3859, 0, 0.7005], ["B", "4b", 0.4531, 0.3035, 0.085], ["O", "2a", 0.2134, 0, 0.6065], ["O", "2a", 0.8141, 0, 0.4085], ["O", "4b", 0.0956, 0.1494, 0.0831], ["O", "4b", 0.2996, 0.3293, 0.8832], ["O", "4b", 0.4634, 0.2295, 0.2786], ["O", "4b", 0.471, 0.075, 0.7488]], "relaxed_in": "r²SCAN", "starting_structure": "a guess, made by putting other elements into another crystal's structure, and relaxing or resizing it with learned potentials"}, "values": {"sites": {"La": {"Vzz_1e21_V_per_m2": 10.9, "asymmetry": 0.91, "isotope": "139La", "quadrupole_coupling_size_MHz": 54.3, "highest_NQR_line_MHz": 10.6}, "Yb1": {"Vzz_1e21_V_per_m2": null}, "Yb2": {"Vzz_1e21_V_per_m2": null}, "B1": {"Vzz_1e21_V_per_m2": 2.63, "asymmetry": 0.01, "Vzz_axis": "along c", "isotope": "11B", "quadrupole_coupling_size_MHz": 2.58, "highest_NQR_line_MHz": 1.29}, "B2": {"Vzz_1e21_V_per_m2": 2.49, "asymmetry": 0.08, "Vzz_axis": "at 89° to its shortest bond (to O)", "isotope": "11B", "quadrupole_coupling_size_MHz": 2.45, "highest_NQR_line_MHz": 1.23}, "O1": {"Vzz_1e21_V_per_m2": 4.71, "asymmetry": 0.87, "isotope": "17O", "quadrupole_coupling_size_MHz": 2.92, "highest_NQR_line_MHz": 0.788}, "O2": {"Vzz_1e21_V_per_m2": -1.23, "asymmetry": 0.2, "isotope": "17O", "quadrupole_coupling_size_MHz": 0.762, "highest_NQR_line_MHz": 0.227}, "O3": {"Vzz_1e21_V_per_m2": -5.38, "asymmetry": 0.86, "isotope": "17O", "quadrupole_coupling_size_MHz": 3.33, "highest_NQR_line_MHz": 0.901}, "O4": {"Vzz_1e21_V_per_m2": -5.88, "asymmetry": 0.56, "isotope": "17O", "quadrupole_coupling_size_MHz": 3.64, "highest_NQR_line_MHz": 1.03}, "O5": {"Vzz_1e21_V_per_m2": -5.48, "asymmetry": 0.61, "isotope": "17O", "quadrupole_coupling_size_MHz": 3.39, "highest_NQR_line_MHz": 0.958}, "O6": {"Vzz_1e21_V_per_m2": -5.83, "asymmetry": 0.62, "isotope": "17O", "quadrupole_coupling_size_MHz": 3.61, "highest_NQR_line_MHz": 1.02}}}, "ground_state": {"method": "r²SCAN", "program": "dft", "energy_above_hull_meV_per_atom": 54, "magnetic_order": "none"}, "notes_on_the_results": {"notes": ["In 10²¹ V/m², Vzz comes out as +17.8 (asymmetry 0.53) at Yb1 and −10.8 (asymmetry 0.68) at Yb2. That isn't given as a value, since the f shell may be partly filled, and this calculation can't be relied on for which of its orbitals are filled.", "By Löwdin's projections, B1's p orbital along the axis of Vzz holds 0.54 electrons, and the two across it 0.64 each on average; B2's p orbital along the axis of Vzz holds 0.57 electrons, and the two across it 0.64 each on average. These counts move charge from anions to cations, so they compare only between sites with like neighbours, and to about 0.03 electron. In our tests an imbalance of under 0.2 electron followed the gradient poorly.", "Where the asymmetry is near 1, Vzz's sign and axis say little.", "The remaining notes are on the crystal's structure and ground state.", "Spin–orbit coupling takes the ground state's density of states at the Fermi level from 0.00 to 1.49 per eV per atom."]}, "run_times": {"this_property": ["r²SCAN single point with electric field gradients, 2 runs (18 atoms): 75 s (400 k-points) and 2.5 min (864 k-points) on 16 vCPUs (Intel Xeon).", "r²SCAN single point (18 atoms, 400 k-points): 52 s on 16 vCPUs (Intel Xeon).", "Together these used 74 vCPU-minutes."]}}